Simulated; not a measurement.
{"material": "amorphous C₄₂B₃₃H₂₅ at 2.004 g/cm³", "family": "covalent amorphous films", "design": {"base": "C", "second": "H", "second_percent": 25, "third": "B", "third_percent": 33, "fourth": null, "fourth_percent": 0, "packing": 79}, "nominal_atomic_percent": {"B": 33.0, "C": 42.0, "H": 25.0}, "method": "One cell of this glass, which learned potentials quenched from the melt and DFT then relaxed. One cell's values scatter about the glass's. Springs hindered gas molecules from forming while it was hot, and where there is Si they also hinder any O from bonding to C or H. The density is an input. So fast a quench leaves far more dangling bonds than a real film has, and the composition may really crystallise or unmix. VASP then calculated the cells in r²SCAN+rVV10 at one k-point, without spin. A cell counts as relaxed if no force is over 0.15 eV/Å. A learned potential proposes how the ions follow a strain or a field, and directions in which it slides are pinned. That can leave one cell's modulus a fifth too high. The moduli are Voigt's averages, an upper bound. Neighbours are counted within 0.4 Å of the sum of their covalent radii but not across four-membered rings, and their means are over the atoms other than hydrogen. The mean bond length averages each kind of bond's median, and leaves out bonds to hydrogen. The formation energy is from the elements' crystals and molecules, whose runs had their own cutoff and k-meshes, with no correction. The electrons' responses are plain r²SCAN's. The spectrum is of independent electrons on a finer mesh, with the empty bands raised by HSE06's shift. The index is at 633 nm, from ε∞ in a finite field, with that spectrum's dispersion. A defect's absorption can pull a cell's index below √ε∞.", "check_against_measurements": {"summary": "Against measurements on deposited films, at their measured densities, this method's mean error, and its root-mean-square error in a change, were: Young's modulus 15% high and 31% (9 cases, and 4 with no value); index 31% high and 76% (10 cases, and 7 with no value); dielectric constant κ 4% low and 23% (13 cases, and 1 with no value). Over amorphous materials of all sorts, they were 1% high and 2% for 50 bond lengths, and 1% high and 13% for 53 coordination numbers. The index did no better than predicting no change. No formation energy or thermal conductivity was compared.", "properties": {"Young's modulus": {"bar": "missed, with an error in a change of 31%, against a bar of 22% and 143% for predicting no change", "least_change_taken_as_resolved": "37%"}, "dielectric constant κ": {"bar": "missed, with an error in a change of 23%, against a bar of 15% and 40% for predicting no change", "least_change_taken_as_resolved": "27%"}, "mean bond length": {"bar": "missed, with an error in a change of 2.7% among films, against a bar of 2% and 22% for predicting no change", "least_change_taken_as_resolved": "4%"}, "mean coordination number": {"bar": "missed, with an error in a change of 13% (15% among films), against a bar of 10% and 69% for predicting no change", "least_change_taken_as_resolved": "17%"}}, "failed": {"refractive index": "an error in a change of 76%, against a bar of 3.5% and 18% for predicting no change"}}, "atoms_in_the_cell": {"B": 40, "C": 51, "H": 30}, "density_g_per_cm3": 2.004, "youngs_modulus_gpa": 168.543, "mean_coordination": 3.703, "mean_bond_length_angstrom": 1.576, "formation_energy_ev_per_atom": 0.216, "pressure_gpa": 4.594, "bulk_modulus_gpa": 127.651, "shear_modulus_gpa": 65.84, "hse06_gap_between_levels_at_gamma_ev": 0.895, "failures": ["It gave no response to a field. Its ε∞ was very uneven or far too large, as a level in the gap can make it, and is left out."], "structure_from_the_learned_potential": {"cubic_cell_side_angstrom": 9.622, "positions_angstrom": {"B": [[9.212, 0.04, 2.839], [5.081, 8.431, 5.134], [1.604, 4.458, 7.984], [6.815, 9.221, 6.849], [7.196, 1.958, 7.678], [2.788, 9.554, 5.146], [9.275, 2.95, 9.126], [8.613, 1.182, 6.033], [8.745, 4.632, 1.751], [0.615, 1.32, 3.603], [7.276, 3.121, 2.269], [9.455, 3.28, 6.062], [0.723, 1.425, 8.072], [7.854, 3.24, 4.466], [0.54, 0.725, 5.273], [3.541, 2.863, 8.439], [5.29, 7.248, 6.915], [7.189, 4.162, 9.16], [3.898, 1.287, 2.898], [8.963, 0.413, 8.418], [6.7, 6.521, 4.667], [1.272, 5.683, 2.921], [2.181, 9.144, 2.534], [0.774, 1.072, 0.938], [9.22, 5.392, 9.283], [9.244, 5.211, 4.289], [1.23, 7.862, 4.499], [8.474, 0.775, 0.607], [8.386, 8.97, 1.628], [9.497, 2.773, 3.386], [2.137, 2.003, 6.741], [4.85, 1.069, 6.622], [6.134, 1.262, 4.895], [6.141, 1.166, 2.962], [4.981, 4.929, 3.895], [9.005, 5.703, 7.001], [8.746, 0.885, 4.264], [3.339, 7.085, 4.13], [9.204, 8.99, 0.099], [1.036, 9.501, 8.92]], "C": [[9.348, 5.648, 2.767], [1.316, 8.98, 5.462], [0.545, 1.891, 6.472], [4.823, 5.089, 0.159], [7.129, 7.914, 8.858], [1.165, 7.017, 8.255], [6.05, 9.269, 2.546], [9.137, 6.282, 5.465], [3.108, 1.756, 9.542], [2.225, 4.478, 2.724], [3.075, 6.246, 7.017], [3.29, 1.086, 6.14], [0.626, 4.212, 9.168], [8.479, 4.148, 7.022], [4.238, 5.967, 4.856], [8.55, 7.806, 8.982], [1.903, 7.011, 3.451], [8.078, 7.275, 4.934], [3.302, 4.036, 6.16], [1.677, 1.351, 9.301], [2.58, 3.434, 7.296], [1.876, 5.928, 7.685], [5.781, 0.018, 5.78], [1.79, 8.222, 8.505], [2.17, 7.667, 2.016], [9.354, 6.723, 8.389], [1.051, 0.527, 2.373], [6.363, 8.467, 0.24], [5.093, 2.008, 3.702], [5.053, 3.122, 8.283], [8.025, 3.221, 8.202], [5.659, 4.142, 8.987], [5.41, 6.821, 5.431], [6.92, 8.846, 1.457], [3.896, 8.492, 4.231], [3.278, 8.225, 8.43], [9.057, 2.138, 0.847], [7.914, 0.565, 7.299], [7.954, 5.168, 0.491], [8.862, 3.086, 2.007], [6.648, 7.738, 7.502], [3.508, 5.346, 5.988], [6.424, 5.449, 3.497], [5.645, 2.059, 7.519], [7.589, 1.795, 4.917], [3.264, 9.604, 3.51], [6.728, 3.919, 3.633], [3.766, 1.994, 1.369], [5.362, 3.428, 3.744], [9.354, 3.736, 4.588], [3.855, 7.294, 7.442]], "H": [[3.745, 3.402, 5.411], [3.116, 7.263, 1.645], [7.389, 7.131, 6.992], [7.589, 4.308, 6.382], [3.506, 1.801, 5.325], [0.519, 6.808, 5.521], [1.366, 7.444, 1.319], [6.326, 8.642, 3.407], [3.754, 5.0, 9.57], [5.312, 8.634, 0.061], [3.65, 7.978, 9.436], [3.655, 9.224, 8.228], [7.091, 1.755, 2.422], [4.976, 4.915, 1.23], [1.252, 8.641, 6.502], [1.259, 4.152, 0.44], [6.659, 5.832, 2.508], [8.015, 8.165, 5.557], [7.406, 6.078, 0.699], [6.562, 3.22, 1.307], [4.826, 2.004, 1.088], [8.426, 7.661, 3.97], [5.028, 8.987, 2.327], [3.736, 0.954, 9.132], [1.804, 3.654, 2.159], [3.175, 4.779, 2.282], [2.447, 4.069, 3.715], [3.603, 3.039, 1.608], [5.114, 6.125, 9.602], [9.017, 6.667, 2.578]]}}, "structure_relaxed_by_dft": {"cubic_cell_side_angstrom": 9.622, "positions_angstrom": {"B": [[9.172, 0.142, 2.781], [5.085, 8.448, 5.143], [1.63, 4.448, 7.983], [6.811, 9.247, 6.892], [7.164, 1.969, 7.668], [2.806, 9.571, 5.076], [9.245, 2.952, 9.115], [8.601, 1.129, 6.016], [8.734, 4.638, 1.752], [0.576, 1.301, 3.64], [7.18, 3.149, 2.283], [9.447, 3.247, 6.066], [0.756, 1.454, 8.087], [7.861, 3.243, 4.477], [0.481, 0.649, 5.282], [3.537, 2.867, 8.48], [5.284, 7.28, 6.884], [7.185, 4.188, 9.133], [3.879, 1.298, 2.922], [8.994, 0.486, 8.387], [6.74, 6.57, 4.631], [1.27, 5.634, 2.945], [2.158, 9.176, 2.517], [0.801, 1.285, 0.988], [9.234, 5.368, 9.278], [9.252, 5.193, 4.303], [1.323, 7.846, 4.508], [8.503, 0.741, 0.652], [8.377, 8.977, 1.604], [9.475, 2.778, 3.36], [2.132, 2.006, 6.713], [4.818, 1.091, 6.635], [6.121, 1.303, 5.002], [6.145, 1.197, 2.946], [4.992, 4.975, 3.838], [8.934, 5.677, 7.004], [8.716, 0.853, 4.284], [3.383, 7.069, 4.097], [9.164, 8.943, 9.618], [1.033, 9.47, 8.981]], "C": [[9.344, 5.636, 2.772], [1.331, 8.957, 5.45], [0.571, 1.886, 6.46], [4.813, 5.12, 0.151], [7.086, 7.806, 8.882], [1.151, 7.007, 8.216], [6.017, 9.322, 2.483], [9.109, 6.248, 5.487], [3.134, 1.76, 9.57], [2.227, 4.438, 2.714], [3.098, 6.254, 7.01], [3.279, 1.078, 6.116], [0.643, 4.194, 9.162], [8.459, 4.132, 7.019], [4.278, 5.95, 4.846], [8.519, 7.732, 8.987], [1.909, 6.97, 3.454], [8.118, 7.296, 4.91], [3.359, 4.035, 6.18], [1.69, 1.341, 9.348], [2.613, 3.427, 7.315], [1.881, 5.935, 7.67], [5.772, 0.01, 5.824], [1.776, 8.245, 8.485], [2.1, 7.692, 2.03], [9.34, 6.691, 8.369], [1.073, 0.621, 2.354], [6.301, 8.281, 0.31], [5.088, 2.018, 3.717], [5.039, 3.134, 8.311], [8.008, 3.211, 8.187], [5.663, 4.172, 8.972], [5.454, 6.827, 5.409], [6.891, 8.761, 1.46], [3.933, 8.473, 4.204], [3.27, 8.209, 8.431], [8.997, 2.159, 0.825], [7.911, 0.578, 7.316], [7.952, 5.168, 0.487], [8.769, 3.081, 2.024], [6.636, 7.721, 7.523], [3.539, 5.343, 5.985], [6.438, 5.499, 3.469], [5.627, 2.075, 7.5], [7.592, 1.825, 4.944], [3.242, 9.618, 3.495], [6.724, 3.964, 3.695], [3.816, 1.977, 1.393], [5.365, 3.44, 3.702], [9.372, 3.716, 4.586], [3.862, 7.316, 7.41]], "H": [[3.83, 3.39, 5.452], [3.023, 7.29, 1.59], [7.425, 7.215, 6.97], [7.579, 4.28, 6.343], [3.531, 1.823, 5.335], [0.491, 6.741, 5.585], [1.256, 7.453, 1.374], [6.203, 8.745, 3.402], [3.735, 4.974, 9.613], [5.24, 8.414, 0.153], [3.569, 7.847, 9.432], [3.694, 9.204, 8.333], [7.143, 1.762, 2.486], [5.016, 5.025, 1.228], [1.328, 8.624, 6.496], [1.241, 4.072, 0.453], [6.698, 5.817, 2.463], [8.07, 8.188, 5.532], [7.399, 6.079, 0.704], [6.441, 3.233, 1.354], [4.878, 1.857, 1.11], [8.53, 7.662, 3.962], [4.984, 9.095, 2.226], [3.787, 0.99, 9.134], [1.812, 3.567, 2.208], [3.102, 4.777, 2.147], [2.598, 4.093, 3.687], [3.811, 3.049, 1.609], [5.03, 6.161, 9.521], [9.022, 6.667, 2.599]]}}, "run_times": ["melt and quenches on learned NEPs in LAMMPS, and an anneal on PET-MAD-S 1.6, 6 runs (120 to 121 atoms): 5,623 to 7,642 s each on 4 vCPUs (AMD EPYC).", "r²SCAN+rVV10 relaxation in VASP, 6 runs (120 to 121 atoms): 528 to 1,225 s each on 16 vCPUs (AMD EPYC, Intel Xeon).", "r²SCAN response to a field in VASP, 4 runs (120 to 121 atoms): 700 to 1,074 s each on 16 vCPUs (AMD EPYC, Intel Xeon).", "r²SCAN+rVV10 force constants in VASP, 4 runs (120 to 121 atoms): 350 to 637 s each on 16 vCPUs (AMD EPYC, Intel Xeon).", "r²SCAN+rVV10 elastic constants in VASP, 6 runs (120 to 121 atoms): 564 to 1,360 s each on 16 vCPUs (AMD EPYC, Intel Xeon).", "HSE06 levels in VASP, 4 runs (120 to 121 atoms): 44 to 71 s each on 16 vCPUs (AMD EPYC, Intel Xeon).", "r²SCAN optical spectrum in VASP, 4 runs (120 to 121 atoms): 224 to 332 s each on 16 vCPUs (AMD EPYC, Intel Xeon)."]}